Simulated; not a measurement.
{"reaction": "SiH2(NEt2)2 + H2O → SiH2(NEt2)(OH) + HNEt2", "what": "Exchange of NEt2 in bis(diethylamino)silane (BDEAS) with H2O, in the gas", "ligands": {"NEt2": "diethylamido", "OH": "hydroxo"}, "about": "Each species is calculated as one uncharged molecule in vacuum, in its lowest form found, whatever its form in a real solid, liquid or vapour. Molecules are chosen to fill series, and some have never been made.", "series": ["Exchange of X in SiH2X2 with H2O, in the gas", "Exchange of NEt2 in SiH2(NEt2)2 with a co-reactant, in the gas"], "method": {"program": "The DFT code, in Gaussian basis sets, with all electrons and scalar relativity (X2C).", "structures": "Shapes, conformers and spins were searched with the learned potential OrbMol-v2. The lowest few of each spin were then relaxed in PBE0-D3(BJ), which also gave the harmonic vibrations. That used x2c-TZVPPall on C and H, and the energies' basis on other atoms.", "energies": "Single points on those structures, each with a search for lower electronic states, in x2c-TZVPPall (quadruple zeta from K on) with added diffuse functions, and with no counterpoise correction. Open shells are unrestricted, and so is a singlet where that lowers it. Each species has the spin that is lowest in ωB97M-V, which is the main method. ωB97M(2) is a double hybrid.", "CCSD(T)": "On restricted Hartree–Fock orbitals, in x2c-TZVPPall, plus MP2's change on going to x2c-QZVPPall with added diffuse functions. Hf to Hg instead have cc-pwCVTZ-PP and cc-pwCVQZ-PP, with core potentials. The valence is correlated, with any shells just under it, and the rest is frozen. It isn't extrapolated to a complete basis.", "thermal_terms": "An ideal gas at 1 bar, of rigid rotors with PBE0-D3(BJ)'s unscaled harmonic vibrations. The entropy of modes under about 100 cm⁻¹ is damped by Grimme's formula. Only one conformer counts, so entropies and free energies of floppy molecules are rough. All the methods share these terms, and the spin–orbit shift.", "charges_and_bond_orders": "Intrinsic charges and spin populations come from the DFT code's own form of intrinsic atomic orbitals, and bond orders are Wiberg–Mayer indices in similar orbitals.", "spin_orbit_coupling": "Only degenerate radicals' first-order lowering is counted, from their PBE0 orbitals, or for a free atom from the DFT code's built-in PBE atom."}, "check_against_measurements": "This reaction counts as unchecked, as the check had too few cases like it. On 30 measured exchange enthalpies (nearly all the mean, per ligand, of replacing all of a centre's halides, methyls or hydrides with HF or water), ωB97M-V is off by a mean of 5 kJ/mol (11%), and passes the marks that were set beforehand.", "check_of_the_search": "Of 139 random reactions that were searched again, with 2.5 times the effort and other random starts, 0 of 263 species and 2 of 32 saddles came out over 4 kJ/mol lower. The largest fall in a barrier was 41 kJ/mol (13%). The reaction enthalpies moved by a mean of 0.1 kJ/mol (0.04%). That leaves out 1 whose repeat hadn't ended.", "products_less_reactants": {"enthalpy_at_298_K_kJ_per_mol": {"ωB97M-V": -39.8, "PBE0-D3(BJ)": -37.1, "r²SCAN-D4": -44.2, "ωB97M(2)": -40.7, "CCSD(T)": -39.4}, "agreement": "The 5 values agree on its sign. They span 7 kJ/mol, or 18% of ωB97M-V's.", "its_parts_kJ_per_mol": {"ωB97M-V electronic energy": -42.5, "spin–orbit shift": 0.0, "PBE0-D3(BJ) zero-point energy": 7.0, "heating to 298 K": -4.3}, "PBE0-D3(BJ)_entropy_at_298_K_J_per_mol_K": 35, "ωB97M-V_Gibbs_energy_at_1_bar_kJ_per_mol": {"298 K": -50, "500 K": -59, "700 K": -68}, "D3(BJ)_dispersion's_part_of_PBE0's_value_kJ_per_mol": 16.5}, "barrier": {"path": "One step, in the reactant's spin, in which one molecule of the co-reactant binds to the centre, and passes a hydrogen to the leaving ligand's donor atom. No other mechanism was searched, and one may be faster. Any complex of the two reactants isn't calculated here. Where a Lewis acid meets a base such as NH3 or H2O, the barrier from their complex can be higher by 100 kJ/mol or more.", "search": "It's the lowest found in 48 tries with the learned potential OrbMol-v2, refined in PBE0-D3(BJ). Only the potential's own saddle, which lies close by, was followed downhill to both sides.", "check_against_measurements": "This kind of step is unchecked, as the check had no such case. A check on 9 measured activation energies (of β-hydride elimination from alkyls of B, Al and Ga, and of the decay of SiH4, Si2H6 and GeH4) missed its marks, as only 5 gave a saddle in PBE0. With ωB97M-V added for such saddles, 9 of the same cases give one, and ωB97M-V is off by a mean of 10 kJ/mol (6.3%), and most on Si2H6, whose saddle lies under its products. Its changes between like molecules are 83% off, and too few are clear for a verdict.", "from_the_separate_reactants_to_the_saddle_without_tunnelling": {"enthalpy_at_298_K_kJ_per_mol": {"ωB97M-V": 60.1, "PBE0-D3(BJ)": 55.1, "r²SCAN-D4": 47.8, "ωB97M(2)": 62.1, "CCSD(T)": 63.6}, "agreement": "The 5 values agree on its sign. They span 16 kJ/mol, or 26% of ωB97M-V's.", "its_parts_kJ_per_mol": {"ωB97M-V electronic energy": 62.9, "spin–orbit shift": 0.0, "PBE0-D3(BJ) zero-point energy": 4.5, "heating to 298 K": -7.3}, "PBE0-D3(BJ)_entropy_at_298_K_J_per_mol_K": -176, "ωB97M-V_Gibbs_energy_at_1_bar_kJ_per_mol": {"298 K": 113, "500 K": 147, "700 K": 181}, "D3(BJ)_dispersion's_part_of_PBE0's_value_kJ_per_mol": -11.6}, "saddle_in_PBE0-D3(BJ)": {"imaginary_wavenumber_cm⁻¹": 1044, "breaking": [{"bond": "O–H", "length_Å": 1.225, "order": 0.4}, {"bond": "Si–N", "length_Å": 1.866, "order": 0.6}], "forming": [{"bond": "N–H", "length_Å": 1.256, "order": 0.45}, {"bond": "Si–O", "length_Å": 2.143, "order": 0.26}], "moving_hydrogen's_intrinsic_charge_e": 0.34, "centre's_intrinsic_charge_e": 1.03, "atoms_Å": "Si 0.000 0.000 0.000; H 0.752 1.286 0.011; H -0.546 0.000 1.409; C -3.288 -1.196 0.287; C -2.496 -0.904 -0.974; N -1.616 0.267 -0.893; C -2.268 1.527 -0.543; C -3.373 1.925 -1.501; H -2.631 -1.309 1.150; H -4.005 -0.405 0.512; H -3.850 -2.123 0.162; H -1.859 -1.758 -1.214; H -3.177 -0.775 -1.820; H -2.652 1.479 0.482; H -1.492 2.297 -0.541; H -4.215 1.233 -1.465; H -3.005 1.958 -2.529; H -3.750 2.915 -1.243; C 0.898 -3.084 -1.923; C 1.601 -2.144 -0.958; N 0.708 -1.559 0.030; C 0.513 -2.410 1.195; C 1.617 -2.284 2.231; H 0.197 -2.522 -2.540; H 0.350 -3.865 -1.392; H 1.618 -3.573 -2.584; H 2.394 -2.685 -0.428; H 2.086 -1.352 -1.524; H -0.442 -2.169 1.665; H 0.433 -3.451 0.860; H 2.597 -2.492 1.796; H 1.637 -1.271 2.637; H 1.462 -2.983 3.057; O 0.371 0.100 -2.109; H -0.805 0.325 -1.851; H 0.866 0.891 -2.327"}}, "rates": {"method": "Transition-state theory for this one path, with no tunnelling or recrossing, for a free precursor molecule in 100 Pa of the co-reactant. It's capped where the step or its reverse would outrun the collisions of hard spheres 5 Å across. Where the two bind by over about 90 kJ/mol, most of the precursor can be held as their complex, and reacts more slowly than this. It's the forward rate alone, in the high-pressure limit, so a small molecule at a reactor's pressure can be far slower, and a surface far faster. The rates aren't checked against measurements, and an error of 10 kJ/mol changes one 8-fold at 300 °C. The methods share their entropies, whose error can be tenfold too, and isn't in the spread.", "200 °C": {"log10_of_the_rate_per_s": {"ωB97M-V": -5.8, "PBE0-D3(BJ)": -5.2, "r²SCAN-D4": -4.4, "ωB97M(2)": -6.0, "CCSD(T)": -6.1}, "spread_across_methods_in_powers_of_ten": 1.7, "in_ωB97M-V": {"set_by": "the saddle", "ΔH_kJ_per_mol": 60, "log10_of_the_prefactor_of_exp(−ΔH/RT)_per_s": 0.8}}, "300 °C": {"log10_of_the_rate_per_s": {"ωB97M-V": -4.5, "PBE0-D3(BJ)": -4.0, "r²SCAN-D4": -3.4, "ωB97M(2)": -4.7, "CCSD(T)": -4.8}, "spread_across_methods_in_powers_of_ten": 1.4, "in_ωB97M-V": {"set_by": "the saddle", "ΔH_kJ_per_mol": 60, "log10_of_the_prefactor_of_exp(−ΔH/RT)_per_s": 1.0}}, "400 °C": {"log10_of_the_rate_per_s": {"ωB97M-V": -3.6, "PBE0-D3(BJ)": -3.2, "r²SCAN-D4": -2.6, "ωB97M(2)": -3.7, "CCSD(T)": -3.8}, "spread_across_methods_in_powers_of_ten": 1.2, "in_ωB97M-V": {"set_by": "the saddle", "ΔH_kJ_per_mol": 60, "log10_of_the_prefactor_of_exp(−ΔH/RT)_per_s": 1.1}}}, "species": [{"species": "SiH2(NEt2)2", "name": "bis(diethylamino)silane (BDEAS)", "formula": "C8H22N2Si", "spin": "singlet", "starts_relaxed": {"by the learned potential": 52, "by DFT, until clearly higher": 2}, "in_PBE0-D3(BJ)": {"bonds_to_the_centre": [{"ligand": "H", "count": 2, "distances_Å": {"Si–H": 1.49}, "bond_order": 0.89, "relaxed_force_constant_N_per_m": 271, "ligand's_intrinsic_charge_e": -0.17}, {"ligand": "NEt2", "count": 2, "distances_Å": {"Si–N": 1.713}, "bond_order": 0.87, "relaxed_force_constant_N_per_m": 434, "ligand's_intrinsic_charge_e": -0.34}], "angles_degrees": {"H–Si–H": [111], "H–Si–N": [103, 113], "N–Si–N": [114]}, "centre's_charge_e": {"intrinsic": 1.03, "Bader": 2.95}, "dipole_moment_D": 1.05, "highest_filled_level_eV": -6.03, "orbital_gap_eV": 5.82, "zero_point_energy_kJ_per_mol": 778.3, "entropy_at_298_K_J_per_mol_K": 522, "strongest_harmonic_infrared_bands_[cm⁻¹,km/mol]": [[910, 231], [1062, 138], [1230, 157], [2179, 277], [3122, 179]], "atoms_Å": "Si 0.000 0.000 0.000; H 0.528 0.168 -1.383; H 0.442 1.119 0.882; C -3.096 -1.973 0.169; C -2.506 -0.857 -0.678; N -1.709 0.091 0.076; C -2.436 1.086 0.834; C -3.022 2.205 -0.013; H -2.301 -2.560 0.630; H -3.730 -1.576 0.965; H -3.709 -2.641 -0.441; H -1.877 -1.298 -1.458; H -3.308 -0.331 -1.210; H -3.237 0.604 1.408; H -1.754 1.517 1.572; H -3.709 1.821 -0.769; H -2.229 2.751 -0.527; H -3.578 2.910 0.610; C 0.701 -3.621 -0.845; C 1.429 -2.373 -0.369; N 0.629 -1.520 0.482; C 0.399 -1.985 1.835; C 1.604 -1.835 2.751; H -0.181 -3.351 -1.429; H 0.372 -4.241 -0.009; H 1.353 -4.233 -1.472; H 2.353 -2.665 0.146; H 1.744 -1.790 -1.237; H -0.444 -1.424 2.251; H 0.073 -3.033 1.825; H 2.460 -2.403 2.383; H 1.902 -0.787 2.821; H 1.374 -2.196 3.756"}}, {"species": "H2O", "name": "water", "formula": "H2O", "smiles": "O", "spin": "singlet"}, {"species": "SiH2(NEt2)(OH)", "name": "(diethylamino)(hydroxy)silane", "formula": "C4H13NOSi", "spin": "singlet", "starts_relaxed": {"by the learned potential": 36, "by DFT, until clearly higher": 3}, "in_PBE0-D3(BJ)": {"bonds_to_the_centre": [{"ligand": "H", "count": 2, "distances_Å": {"Si–H": 1.487}, "bond_order": 0.89, "relaxed_force_constant_N_per_m": 278, "ligand's_intrinsic_charge_e": -0.18}, {"ligand": "NEt2", "count": 1, "distances_Å": {"Si–N": 1.706}, "bond_order": 0.9, "relaxed_force_constant_N_per_m": 454, "ligand's_intrinsic_charge_e": -0.33}, {"ligand": "OH", "count": 1, "distances_Å": {"Si–O": 1.654}, "bond_order": 0.76, "relaxed_force_constant_N_per_m": 439, "ligand's_intrinsic_charge_e": -0.47}], "angles_degrees": {"H–Si–H": [113], "H–Si–N": [106, 110], "H–Si–O": [102, 110], "N–Si–O": [117]}, "centre's_charge_e": {"intrinsic": 1.14, "Bader": 2.98}, "dipole_moment_D": 2.09, "highest_filled_level_eV": -6.52, "orbital_gap_eV": 6.23, "zero_point_energy_kJ_per_mol": 449.5, "entropy_at_298_K_J_per_mol_K": 413, "strongest_harmonic_infrared_bands_[cm⁻¹,km/mol]": [[838, 134], [923, 204], [934, 110], [2206, 127], [2243, 114]], "atoms_Å": "Si 0.000 0.000 0.000; H 0.006 -1.316 0.691; H 1.342 0.615 -0.107; C -1.793 1.516 -2.798; C -0.517 0.714 -2.592; N -0.614 -0.305 -1.562; C -1.396 -1.483 -1.886; C -0.728 -2.401 -2.897; H -1.655 2.260 -3.585; H -2.071 2.035 -1.879; H -2.627 0.876 -3.093; H 0.294 1.395 -2.318; H -0.213 0.255 -3.539; H -1.568 -2.041 -0.962; H -2.389 -1.195 -2.253; H -0.557 -1.898 -3.850; H -1.357 -3.272 -3.094; H 0.235 -2.747 -2.520; O -0.817 1.114 0.910; H -1.716 0.904 1.159"}}, {"species": "HNEt2", "name": "diethylamine", "formula": "C4H11N", "smiles": "CCNCC", "spin": "singlet"}], "run_times": ["search over shapes, conformers and spins, with the learned potential OrbMol-v2, 4 runs (3 to 33 atoms): 13 to 227 s each on 4 vCPUs (AMD EPYC).", "PBE0-D3(BJ) relaxations and vibrations, in the DFT code (33 atoms): 89 s on 16 vCPUs (AMD EPYC).", "single points in four functionals, with PBE0's charges and bond orders, in the DFT code, 2 runs (33 to 36 atoms): 88 to 109 s each on 16 vCPUs (AMD EPYC).", "PBE0-D3(BJ) relaxations and vibrations, in the DFT code, 2 runs (3 to 16 atoms): 7 to 40 s each on 4 vCPUs (AMD EPYC).", "single points in four functionals, with PBE0's charges and bond orders, in the DFT code, 2 runs (3 to 16 atoms): 13 to 66 s each on 4 vCPUs (AMD EPYC).", "PBE0-D3(BJ) relaxations and vibrations, in the DFT code (20 atoms): 65 s on 8 vCPUs (AMD EPYC).", "single points in four functionals, with PBE0's charges and bond orders, in the DFT code (20 atoms): 65 s on 8 vCPUs (AMD EPYC).", "CCSD(T) in a triple-zeta basis, and MP2 in a quadruple-zeta one, in the DFT code, 2 runs (33 to 36 atoms): 51 s each on one H200.", "CCSD(T) in a triple-zeta basis, and MP2 in a quadruple-zeta one, in the DFT code (3 atoms): 3 s on 4 vCPUs (AMD EPYC).", "CCSD(T) in a triple-zeta basis, and MP2 in a quadruple-zeta one, in the DFT code, 2 runs (16 to 20 atoms): 30 to 153 s each on 16 vCPUs (AMD EPYC).", "search for the saddle point, with the learned potential OrbMol-v2 (36 atoms): 1,220 s on 4 vCPUs (AMD EPYC).", "PBE0-D3(BJ) saddle search and vibrations, in the DFT code (36 atoms): 128 s on 16 vCPUs (AMD EPYC)."]}